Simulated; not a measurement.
{"material": "amorphous SiO₂/largely crystalline HfO₂ with an oxide layer of 75% V and 25% Sr", "family": "dipole layers between amorphous silica and largely crystalline hafnia", "design": {"dopant": "V", "codopant": "Sr", "share": 25}, "added_cations_1e14_per_cm2": {"Sr": 1.81, "V": 5.44}, "method": "Learned potentials made this structure. NEP89 quenched the two films, and PET-MAD relaxed them, and then, with every mass set to 25 u, melted the middle of the stack at 5000 K, held it at 3200 K for 4.5 ps, cooled it to 1400 K in 9 ps and then to 100 K, and relaxed it. r²SCAN at 500 eV (PAW, Γ point, dipole correction) then relaxed it for up to 12 steps, towards 0.12 eV/Å. Atoms tagged 0 stayed where the potentials put them, and those tagged 2 moved as one body. The undoped stacks' and crystalline oxides' values were calculated beforehand in the DFT code, with the same PAW files. A threshold shift is the vacuum step of a blank, which is the same stack with a layer of HfO₂, less this stack's.", "check_against_measurements": "This method missed its check: for six elements, differences between mean shifts were 0.32 V off, where 0.25 was allowed and predicting no change gives 0.44. That supports a large change's direction, and not its size. The other quantities are unchecked. Measured with Sr alone, in other stacks: the most negative of five caps of unknown dose (Kirsch et al., Applied Physics Letters, 2008), whose shifts were 0.25 to 0.6 V in size (Sivasubramani et al., VLSI Symposium 2007). No measured shift was compared for V.", "limits": "There is no silicon channel, gate metal or fixed charge, and the layer was put at the interface by hand. The potentials have no explicit long-range electrostatics. PET-MAD's energies favour large dipoles more than r²SCAN's do, so it probably exaggerates differences between layers. The slab's free faces can set its gap. The melt's height is fixed by an assumed volume for each oxide, which the added thickness mostly repeats.", "note": "This is one small glass. Its step scatters from glass to glass by 0.6 to 1.2 V, depending on the layer, so only the mean of many is a prediction. A state's shares are as the DFT code divides it among the atoms, and another division would give other shares.", "zero_of_the_shifts": "The blank only adds HfO₂ to HfO₂, which should shift nothing, yet its vacuum step lies 0.26 ± 0.05 V from that of the stack with no layer, for an unknown cause. So the zero of these shifts is unsure by about that much, and those from the blank were mostly more negative than the measured ones.", "threshold_shift_of_all_cells_V": {"mean": -0.378, "standard_error": 0.071, "cells": 126, "mean_from_the_stack_with_no_layer": -0.111}, "r2SCAN": {"vacuum_step_hafnia_less_silica_eV": 0.575, "slab_gap_eV": 0.418, "highest_filled_state_shares": {"Si": 0.0, "O": 0.95, "Hf": 0.05, "Sr": 0.0, "V": 0.0}, "lowest_empty_state_shares": {"Si": 0.02, "O": 0.23, "Hf": 0.0, "Sr": 0.0, "V": 0.75}, "threshold_shift_V": -2.487, "largest_force_left_eV_per_angstrom": 0.319, "dopants": {"Sr": {"effective_coordination_number": 5.56, "oxygen_bond_angstrom": 2.532, "share_of_its_oxygens_on_Si": 0.25, "share_of_its_oxygens_on_Hf": 0.75}, "V": {"effective_coordination_number": 3.57, "oxygen_bond_angstrom": 1.709, "share_of_its_oxygens_on_Si": 0.33, "share_of_its_oxygens_on_Hf": 0.33}}, "Si_O_Si_bridges": 42, "oxygens_on_one_Si": 12, "O_O_bonds": 0}, "structure_from_the_learned_potentials": {"cell_angstrom": [10.5, 10.5, 30.0], "elements": "Si Si O O O O Si Si O Si Si Si O O Si O O O O O Si Si Si O Si Si O O Si Si O Si O O O O O Si Si O O O O O O O O O O O Si O Si O O O Si O O O Si O O O O O O O O Si Si O O O O O O O O Hf Hf O Hf Hf O O Hf O O Hf Hf O O O Hf O O O O O O O Hf O O Hf Hf Hf Hf O O Hf Hf O O O Hf Hf O O O O O O Hf O O Hf Hf O O O O Hf O O Hf O O O Hf O Hf O Sr O O O Sr V O O V O V O O O O O V O O O V O O V O", "tags": "0101000101110111110101010110000011101111000110111011010110100001100110101222221122222221122112121212111111122221122122211121221212122111112211111111111111111111111111111", "positions_angstrom": [[0.085, 1.847, 6.393], [1.081, 8.164, 9.387], [5.733, 1.923, 9.055], [2.144, 10.122, 12.792], [9.48, 2.924, 5.762], [9.494, 8.159, 6.333], [8.336, 3.964, 6.388], [1.236, 8.936, 13.464], [6.788, 7.422, 6.103], [2.302, 10.376, 11.211], [6.808, 1.422, 10.127], [6.745, 8.542, 13.215], [6.843, 3.628, 5.814], [2.295, 5.046, 11.492], [3.523, 3.917, 11.429], [1.878, 6.536, 16.234], [5.025, 4.386, 11.791], [1.413, 8.978, 14.985], [8.656, 5.58, 6.284], [8.084, 6.393, 10.771], [0.212, 9.227, 6.684], [0.132, 1.932, 11.276], [4.4, 2.756, 8.66], [9.575, 0.756, 11.615], [8.275, 7.118, 6.765], [8.836, 7.457, 9.82], [1.538, 9.089, 10.604], [4.267, 8.167, 5.322], [3.259, 9.254, 6.072], [3.869, 7.798, 8.44], [1.657, 8.867, 5.96], [5.261, 3.991, 6.075], [9.221, 3.066, 15.055], [7.59, 7.102, 13.268], [1.686, 7.375, 12.891], [4.216, 2.88, 5.45], [3.867, 10.365, 10.824], [5.174, 9.38, 10.739], [8.267, 5.952, 12.311], [3.56, 3.306, 9.937], [1.594, 2.156, 5.844], [10.28, 0.24, 6.197], [2.362, 7.375, 8.868], [4.831, 8.173, 9.698], [1.524, 4.863, 14.051], [8.092, 7.309, 8.385], [8.252, 1.589, 9.414], [7.008, 1.442, 15.639], [6.666, 2.295, 11.501], [3.715, 9.208, 7.642], [6.272, 3.547, 12.481], [8.824, 8.92, 10.535], [5.203, 6.975, 6.001], [7.55, 4.549, 12.553], [8.313, 3.641, 7.969], [10.244, 8.987, 12.805], [9.126, 9.732, 11.925], [0.012, 2.103, 7.994], [10.43, 7.076, 9.742], [4.516, 6.73, 7.44], [3.172, 1.799, 6.121], [5.078, 5.465, 5.375], [3.427, 1.845, 7.732], [1.52, 1.235, 10.761], [10.081, 3.101, 10.267], [3.462, 0.288, 5.564], [4.916, 3.97, 7.687], [9.682, 0.793, 16.46], [6.423, 10.354, 10.37], [9.313, 2.744, 8.863], [0.708, 7.211, 17.152], [0.502, 9.185, 8.302], [8.258, 2.336, 20.963], [4.391, 4.273, 22.866], [1.914, 2.518, 24.623], [4.723, 6.023, 24.677], [9.973, 2.516, 24.678], [1.914, 6.02, 24.624], [8.409, 6.154, 20.967], [9.624, 6.061, 19.305], [3.28, 9.52, 23.15], [7.163, 9.522, 24.622], [5.868, 7.769, 24.252], [0.616, 4.265, 24.253], [4.39, 0.771, 22.866], [1.863, 7.771, 22.665], [0.616, 7.766, 24.252], [1.032, 6.83, 18.724], [5.913, 9.375, 20.404], [0.619, 0.766, 24.253], [8.531, 9.519, 23.15], [4.06, 6.394, 14.54], [4.394, 6.088, 17.125], [9.643, 0.767, 22.865], [4.059, 2.624, 19.166], [7.113, 7.766, 22.665], [4.781, 9.801, 17.399], [1.914, 9.518, 24.623], [5.467, 4.206, 19.096], [7.165, 6.022, 24.625], [7.756, 5.35, 18.388], [3.017, 9.63, 21.019], [6.201, 10.165, 16.126], [3.651, 3.836, 15.47], [5.33, 1.232, 19.823], [1.754, 7.735, 20.512], [1.532, 4.253, 20.567], [3.279, 6.022, 23.151], [5.866, 0.769, 24.253], [4.722, 9.519, 24.677], [7.161, 2.518, 24.622], [4.305, 9.752, 19.349], [9.388, 9.726, 18.209], [9.974, 6.017, 24.675], [1.863, 4.269, 22.667], [8.197, 2.916, 17.721], [8.53, 2.516, 23.151], [8.53, 6.017, 23.15], [4.72, 2.523, 24.678], [8.319, 9.566, 21.11], [3.104, 2.618, 20.964], [3.338, 7.934, 19.136], [9.641, 4.265, 22.866], [0.21, 0.84, 18.813], [3.28, 2.522, 23.15], [7.113, 0.768, 22.666], [0.548, 2.409, 20.795], [5.865, 4.27, 24.254], [9.496, 2.342, 19.42], [7.11, 4.271, 22.667], [5.852, 6.867, 19.622], [1.863, 0.772, 22.665], [9.641, 7.768, 22.863], [7.307, 7.804, 20.564], [0.572, 9.32, 20.25], [3.113, 5.964, 20.957], [7.074, 0.631, 20.616], [2.81, 4.269, 18.944], [4.392, 7.771, 22.864], [9.973, 9.517, 24.677], [1.527, 0.608, 20.475], [0.528, 6.04, 20.891], [4.194, 6.015, 19.192], [7.775, 9.334, 16.92], [1.935, 0.152, 16.526], [5.556, 8.598, 12.114], [5.842, 3.113, 13.953], [4.382, 1.169, 15.23], [7.541, 6.89, 16.356], [6.795, 4.094, 17.84], [6.491, 4.57, 16.292], [10.336, 4.174, 19.153], [5.005, 2.664, 15.518], [9.79, 6.455, 17.003], [1.163, 5.801, 12.641], [6.184, 8.756, 14.703], [2.896, 0.83, 18.886], [8.155, 0.687, 18.942], [0.439, 2.75, 12.651], [7.79, 9.728, 12.834], [8.611, 2.049, 16.122], [9.909, 5.805, 12.532], [8.702, 7.966, 19.031], [0.474, 8.823, 17.296], [1.755, 3.073, 13.745], [5.208, 2.533, 17.266], [3.113, 2.844, 12.625], [3.401, 5.698, 15.806], [1.64, 2.059, 14.964]]}, "structure_after_r2SCAN": {"cell_angstrom": [10.5, 10.5, 30.0], "elements": "Si Si O O O O Si Si O Si Si Si O O Si O O O O O Si Si Si O Si Si O O Si Si O Si O O O O O Si Si O O O O O O O O O O O Si O Si O O O Si O O O Si O O O O O O O O Si Si O O O O O O O O Hf Hf O Hf Hf O O Hf O O Hf Hf O O O Hf O O O O O O O Hf O O Hf Hf Hf Hf O O Hf Hf O O O Hf Hf O O O O O O Hf O O Hf Hf O O O O Hf O O Hf O O O Hf O Hf O Sr O O O Sr V O O V O V O O O O O V O O O V O O V O", "tags": "0101000101110111110101010110000011101111000110111011010110100001100110101222221122222221122112121212111111122221122122211121221212122111112211111111111111111111111111111", "positions_angstrom": [[0.085, 1.847, 6.393], [1.068, 8.146, 9.38], [5.733, 1.923, 9.055], [2.233, 9.961, 12.8], [9.48, 2.924, 5.762], [9.494, 8.159, 6.333], [8.336, 3.964, 6.388], [1.294, 8.829, 13.512], [6.788, 7.422, 6.103], [2.315, 10.301, 11.235], [6.813, 1.388, 10.111], [6.777, 8.436, 13.187], [6.843, 3.628, 5.814], [2.348, 4.94, 11.587], [3.553, 3.803, 11.472], [1.82, 6.311, 16.254], [5.042, 4.284, 11.862], [1.523, 8.861, 15.028], [8.656, 5.58, 6.284], [8.146, 6.212, 10.693], [0.212, 9.227, 6.684], [0.16, 1.904, 11.334], [4.4, 2.756, 8.66], [9.6, 0.707, 11.661], [8.275, 7.118, 6.765], [8.846, 7.378, 9.828], [1.501, 9.047, 10.615], [4.267, 8.167, 5.322], [3.259, 9.254, 6.072], [3.869, 7.798, 8.44], [1.657, 8.867, 5.96], [5.261, 3.991, 6.075], [9.234, 2.702, 15.1], [7.622, 7.024, 13.123], [1.655, 7.227, 12.959], [4.216, 2.88, 5.45], [3.872, 10.303, 10.802], [5.197, 9.344, 10.721], [8.29, 5.827, 12.258], [3.575, 3.291, 9.943], [1.594, 2.156, 5.844], [10.28, 0.24, 6.197], [2.362, 7.375, 8.868], [4.854, 8.139, 9.676], [1.464, 4.747, 14.131], [8.092, 7.309, 8.385], [8.25, 1.572, 9.386], [6.936, 1.215, 15.768], [6.673, 2.205, 11.516], [3.715, 9.208, 7.642], [6.295, 3.434, 12.529], [8.84, 8.799, 10.628], [5.203, 6.975, 6.001], [7.577, 4.433, 12.571], [8.313, 3.641, 7.969], [10.295, 8.955, 12.883], [9.165, 9.672, 11.991], [0.012, 2.103, 7.994], [10.437, 7.03, 9.68], [4.516, 6.73, 7.44], [3.172, 1.799, 6.121], [5.078, 5.465, 5.375], [3.427, 1.845, 7.732], [1.531, 1.167, 10.812], [10.08, 3.042, 10.286], [3.462, 0.288, 5.564], [4.916, 3.97, 7.687], [9.671, 0.463, 16.52], [6.436, 10.314, 10.318], [9.313, 2.744, 8.863], [0.684, 6.925, 17.252], [0.502, 9.185, 8.302], [8.366, 1.997, 21.057], [4.533, 3.94, 22.96], [2.057, 2.185, 24.718], [4.866, 5.69, 24.772], [10.116, 2.182, 24.772], [2.057, 5.687, 24.719], [8.54, 5.891, 21.065], [9.775, 5.743, 19.447], [3.423, 9.186, 23.245], [7.306, 9.188, 24.716], [6.011, 7.436, 24.346], [0.759, 3.932, 24.348], [4.533, 0.438, 22.961], [2.005, 7.437, 22.759], [0.758, 7.433, 24.346], [1.114, 6.603, 18.805], [5.981, 9.04, 20.477], [0.762, 0.433, 24.348], [8.674, 9.186, 23.245], [3.988, 6.184, 14.59], [4.272, 5.604, 17.126], [9.786, 0.434, 22.96], [4.097, 2.259, 19.259], [7.256, 7.433, 22.759], [4.736, 9.496, 17.406], [2.057, 9.185, 24.718], [5.555, 3.799, 19.15], [7.307, 5.688, 24.719], [7.928, 4.962, 18.667], [3.159, 9.293, 21.088], [6.116, 9.904, 16.118], [3.401, 3.508, 15.2], [5.459, 0.893, 19.766], [1.91, 7.4, 20.62], [1.65, 3.9, 20.691], [3.422, 5.689, 23.245], [6.008, 0.436, 24.347], [4.865, 9.186, 24.772], [7.303, 2.185, 24.717], [4.389, 9.422, 19.394], [9.329, 9.444, 18.237], [10.116, 5.684, 24.77], [2.006, 3.936, 22.762], [8.336, 2.585, 17.805], [8.672, 2.183, 23.246], [8.673, 5.684, 23.245], [4.863, 2.189, 24.773], [8.395, 9.222, 21.167], [3.244, 2.292, 21.064], [3.47, 7.579, 19.196], [9.783, 3.932, 22.961], [0.269, 0.453, 18.904], [3.423, 2.188, 23.245], [7.255, 0.435, 22.761], [0.671, 2.048, 20.884], [6.008, 3.937, 24.348], [9.612, 2.005, 19.536], [7.253, 3.937, 22.762], [6.014, 6.571, 19.42], [2.006, 0.438, 22.76], [9.784, 7.435, 22.958], [7.372, 7.482, 20.641], [0.692, 8.956, 20.461], [3.296, 5.636, 21.022], [7.146, 0.298, 20.726], [2.884, 3.929, 19.043], [4.534, 7.438, 22.958], [10.116, 9.183, 24.772], [1.608, 0.226, 20.608], [0.696, 5.709, 20.986], [4.296, 5.671, 19.226], [7.679, 9.128, 16.991], [1.842, -0.071, 16.691], [5.598, 8.554, 12.077], [5.871, 2.978, 14.005], [4.41, 0.832, 15.037], [7.452, 6.685, 16.913], [6.978, 3.777, 18.038], [6.605, 4.34, 16.554], [10.447, 3.85, 19.297], [4.869, 2.352, 15.422], [9.81, 6.088, 17.173], [1.166, 5.64, 12.719], [6.169, 8.565, 14.659], [2.949, 0.488, 19.0], [8.21, 0.406, 19.048], [0.57, 2.773, 12.65], [7.818, 9.658, 12.888], [8.594, 1.725, 16.183], [9.928, 5.685, 12.512], [8.7, 7.65, 19.047], [0.397, 8.525, 17.307], [1.924, 2.89, 13.831], [4.837, 2.278, 17.121], [3.17, 2.635, 12.585], [3.272, 5.409, 15.772], [1.654, 1.617, 14.746]]}, "run_times": ["melt and quench of 2 cells with the learned potential PET-MAD, 64 runs (169 atoms): 2,301 to 7,429 s each on 4 vCPUs (AMD EPYC, Intel Xeon).", "r²SCAN relaxation, 128 runs (169 atoms): 111 to 795 s each on 16 vCPUs (AMD EPYC, Intel Xeon).", "HSE06 single point, 4 runs (169 atoms): 723 to 1,147 s each on 16 vCPUs (AMD EPYC, Intel Xeon)."]}